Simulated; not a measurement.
{"title": "Diffusion of Rh through hexagonal VN, by N vacancies", "series": ["Guests in hexagonal VN, on the N site", "Rh in conducting nitrides, on a non-metal's site"], "method": "Plane-wave PAW DFT in our DFT code, in a neutral periodic cell of the ideal crystal, of fixed size, at 0 K, with no zero-point energy or spin–orbit coupling. The learned potential PET-OMat-S 1.0 proposed starting structures, and gives none of the values. r²SCAN relaxed them with quicker settings: a 2×2×2 k-mesh, a smearing of 0.2 eV, coarser grids, larger cores for a host's late metals, and plane waves that fade out around 390 eV. r²SCAN's energies are single points at those structures, on a 6×6×6 mesh (interpolated from a coarser one) with that cutoff at 510 eV and a search for lower electronic and magnetic states, and are extrapolated from a smearing of 0.1 eV to none. PBEsol, RPBE and optB86b-vdW gave single points on the coarse mesh, with spin only where r²SCAN has moments and with those structures stretched to each one's own lattice, and take r²SCAN's correction for the mesh.", "search": "The potential found 8 forms and tried 66 paths between them. r²SCAN then made 16 relaxations, screened the saddles that could matter by single points, and made 15 climbing-image elastic bands, from bent starts. No saddle's vibrations were calculated. The search allows one vacancy, within 4.8 Å of the guest, and at most one host atom on a wrong site, so it leaves out clusters of vacancies. This is diffusion through the perfect lattice, while in a real film grain boundaries are often much faster.", "definitions": "The migration barrier is the highest saddle of the lowest path found on which the guest can travel without end, over the defect's lowest form. The pair has to travel as a whole, so the vacancy must also get round the guest, or leave it and come back. A binding energy is positive where the two attract. The activation energies are the highest saddle over the lone guest on its site, with and without the cost of making the vacancy, and hold at low temperature while few guests are paired. But where a vacancy costs less than the binding energy, most guests on these sites are paired in equilibrium, so the one with equilibrium vacancies counts from the pair, and equals the migration barrier. Clusters aren't allowed for. A guest that prefers another sort of site has to pay that difference too. A removed host atom goes to a reservoir at either of two limits. Each is where the host meets that pure element (body-centred cubic V; N₂ gas) or, if that comes first, where the other element's vacancies cost nothing. Each method has its own limits, which are named as in r²SCAN. These are outer bounds, which ignore antisites, the host's other compounds and any that the guest would form. A relaxation volume is by how much the defect would swell the crystal at a fixed shape (which the bulk modulus also assumes), and directions are on the conventional cell's three axes.", "known_errors": "Against measurements, the main method's activation energies with equilibrium vacancies, taken at a pure element's chemical potential or midway between the two and not at these records' narrower limits, were 51% off on average (2.25 eV, and at worst 101% too high, for Mo in MoSi₂) for 10 cases in TiC, ZrC, NbC, NiAl, MoSi₂, TiSi₂, CoSi₂ and TiN, and 9 were too high. That misses our mark for the values. The other functionals erred alike. The cell's size and the search's limits explain a part. The rest, which wasn't tested, is probably that real samples are off stoichiometry, and diffuse by clusters of defects or along boundaries. So diffusion in a real film may be many decades faster. The barrier wasn't checked apart from the other terms. In tests, a final mesh 1.6 times as dense moved 9 barriers by 0.01 eV on average (0.4% of their size, and 0.03 eV at most), and 21 vacancies' formation energies by 0.03 eV on average (1.4% of their size, and 0.13 eV at most). Cells of twice the size moved 14 barriers by 0.09 eV on average (3.0% of their size, and 0.39 eV at most), and 12 vacancies' formation energies by 0.07 eV on average (2.3% of their size, and 0.29 eV at most). VASP in our DFT code's place moved 7 barriers by 0.01 eV on average (0.3% of their size, and 0.02 eV at most), and 4 vacancies' formation energies by 0.01 eV on average (0.3% of their size, and 0.02 eV at most). The search can miss a lower path or form. Of 53 routes that a test searched again, twice as hard and with other potentials, 4 ended with a saddle or a resting form over 0.1 eV lower, and 2 with one that much higher, by up to 23% of the barrier. Binding energies are less sure in proportion. The denser mesh moved 7 of them by 0.03 eV on average (9% of their size, and 0.06 eV at most), and the larger cells moved 10 by 0.04 eV (10%, and 0.14 eV at most).", "doubts": ["Some of these results are doubtful; see the notes after them."], "host": {"name": "hexagonal VN", "structure": "WC type", "space_group": "P-6m2 (187)", "r²SCAN lattice constants, Å": [2.728, 2.728, 2.633], "r²SCAN bulk modulus, GPa": 359, "supercell": "128 sites, at least 10.53 Å from their images", "formation energy, eV per atom": {"r²SCAN": -1.35, "PBEsol": -1.38, "RPBE": -0.97, "optB86b-vdW": -1.37}, "r²SCAN mean Bader charges, e": {"V": 1.49, "N": -1.49}, "r²SCAN chemical potentials, in eV from the pure elements'": {"V-rich": {"V": 0.0, "N": -2.71}, "N-rich": {"V": -2.71, "N": 0.0}}}, "values": {"migration barrier, eV": {"r²SCAN": 3.9, "PBEsol": 3.8, "RPBE": 3.44, "optB86b-vdW": 3.77}, "vacancy's formation energy, eV": {"against pure N": {"r²SCAN": 3.87, "PBEsol": 3.91, "RPBE": 2.97, "optB86b-vdW": 3.9}, "V-rich": {"r²SCAN": 1.16, "PBEsol": 1.15, "RPBE": 1.02, "optB86b-vdW": 1.16}, "N-rich": {"r²SCAN": 3.87, "PBEsol": 3.91, "RPBE": 2.97, "optB86b-vdW": 3.9}}, "activation energy with equilibrium vacancies, eV": {"V-rich": {"r²SCAN": 3.9, "PBEsol": 3.8, "RPBE": 3.44, "optB86b-vdW": 3.77}, "N-rich": {"r²SCAN": 6.35, "PBEsol": 6.3, "RPBE": 5.18, "optB86b-vdW": 6.27}}, "binding energy of the lowest pair, eV": {"r²SCAN": 1.41, "PBEsol": 1.41, "RPBE": 1.24, "optB86b-vdW": 1.39}, "activation energy at a fixed concentration of vacancies, eV": {"r²SCAN": 2.49, "PBEsol": 2.39, "RPBE": 2.21, "optB86b-vdW": 2.38}, "r²SCAN binding energy of a pair 4.72 Å apart, partly with the quicker settings, eV": 0.25, "directions": "That barrier is for travel within the (0 0 1) plane or any equivalent. A vacancy that goes further than 4.8 Å from the guest wasn't tried, and might open more directions at that barrier.", "migration barrier in all three dimensions (an upper bound), eV": {"r²SCAN": 3.98, "PBEsol": 4.03, "RPBE": 3.54, "optB86b-vdW": 3.93}, "agreement": "r²SCAN, PBEsol, RPBE and optB86b-vdW put the migration barrier from 3.44 to 3.90 eV, a spread of 12% of r²SCAN's value."}, "rates": {"about": "Each is log₁₀ of a rate in s⁻¹, as ν exp(−E/kT) with that functional's energy. ν is 12 THz, the frequency in a sine-shaped well of the limiting hop's r²SCAN height, length and mass. That leaves out the entropy and the number of equivalent hops, which can add two or more decades, and an error of 0.1 eV is 0.75 decades at 400 °C.", "one pair's passages over the highest saddle": {"100 °C": {"r²SCAN": -39.6, "PBEsol": -38.2, "RPBE": -33.4, "optB86b-vdW": -37.8}, "400 °C": {"r²SCAN": -16.1, "PBEsol": -15.3, "RPBE": -12.7, "optB86b-vdW": -15.1}, "800 °C": {"r²SCAN": -5.2, "PBEsol": -4.7, "RPBE": -3.1, "optB86b-vdW": -4.6}}}, "the lowest form, in r²SCAN": {"form": "The guest lies off the sites, 0.76 Å from the nearest. Empty or shared sites: N (0.8 Å from the guest), V (1.3 Å from the guest), N (3.1 Å from the guest). An atom of V (2.3 Å from the guest) lies off the sites, 1.94 Å from an atom of N.", "guest's nearest atoms' distances, Å": {"V": [2.22, 2.26, 2.27, 2.28, 2.66, 2.66], "N": [2.28, 2.35, 2.36, 2.84, 2.86]}, "guest's Bader charge, e": -0.6, "guest's Bader volume, Å³": 14.7, "guest's moment, μB": 0.0, "relaxation volume, Å³": 11.4, "atoms around the guest (x y z from it, Å)": "V 0.96 0.55 -1.93; V -2.01 0.52 0.90; V -0.56 -2.01 0.90; N -0.51 -0.31 2.19; V 1.66 0.54 1.47; N 0.89 2.11 -0.53; N 2.30 -0.30 -0.45; V -0.50 -1.89 -1.80; V -1.89 0.51 -1.80; N -1.89 2.07 -0.49; N 0.85 -2.69 -0.50; V -0.49 2.85 0.82; V 2.24 -1.92 0.79; N -0.50 -0.29 -3.09; N 0.84 2.13 2.22; N -3.22 -0.29 -0.48; N -1.86 -2.67 -0.48; V -0.50 2.86 -1.80; V 2.24 -1.88 -1.81"}, "the highest saddle, in r²SCAN": {"on a hop in which": "an atom of N moves 2.65 Å", "that atom's nearest atoms' distances, Å": {"V": [1.81, 1.88, 1.94, 2.12, 2.34], "N": [2.21]}, "guest's nearest atoms' distances, Å": {"V": [2.15, 2.18, 2.23, 2.29, 2.47, 2.52], "N": [2.28, 2.68, 2.77]}, "guest's Bader charge, e": -0.83, "guest's Bader volume, Å³": 15.2, "guest's moment, μB": 0.0, "relaxation volume, Å³": 17.6, "atoms around the guest (x y z from it, Å)": "V 1.63 0.98 1.01; V -0.32 -1.92 0.99; V -1.85 0.76 0.98; N -0.30 -0.13 2.26; V 1.17 0.81 -1.80; V -0.27 -1.73 -1.74; V -1.68 0.71 -1.74; N 0.99 2.45 -0.46; N 1.09 -2.52 -0.40; N -1.68 2.28 -0.41; N -1.64 -2.51 -0.40; N -0.26 -0.09 -3.03; N 2.77 1.16 -0.47; N -3.02 -0.09 -0.40; V 2.44 -1.74 0.94; V -0.31 3.08 0.91; N 2.52 -0.17 2.27; N 1.09 2.33 2.27; V 2.44 -1.71 -1.71"}, "path": {"about": "Energies here are r²SCAN's with the quicker settings, over form A, which is the lowest with the final ones. These hops can be repeated without end, and each round advances the guest by 2.36 Å along [2 1 0] on average.", "forms": {"A": {"energy, eV": 0.0, "form": "The guest lies off the sites, 0.76 Å from the nearest. Empty or shared sites: N (0.8 Å from the guest), V (1.3 Å from the guest), N (3.1 Å from the guest). An atom of V (2.3 Å from the guest) lies off the sites, 1.94 Å from an atom of N."}, "B": {"energy, eV": 0.53, "form": "The guest lies off the sites, 0.99 Å from the nearest. Empty sites: N (1.0 Å from the guest), N (1.8 Å from the guest)."}, "C": {"energy, eV": 0.69, "form": "The guest is on a site of N, 0.51 Å from its centre. Empty site: N (2.4 Å from the guest)."}, "D": {"energy, eV": 1.16, "form": "The guest is on a site of N, 0.43 Å from its centre. Empty site: N (4.6 Å from the guest)."}}, "hops": [{"from": "B", "to": "C", "in which": "the guest moves 0.86 Å", "top, eV": 1.08}, {"from": "C", "to": "D", "in which": "an atom of N moves 2.65 Å", "top, eV": 3.86}, {"from": "D", "to": "C", "in which": "an atom of N moves 2.65 Å", "top, eV": 3.86}, {"from": "C", "to": "C", "in which": "an atom of N moves 2.81 Å", "top, eV": 3.41}, {"from": "C", "to": "B", "in which": "the guest moves 0.86 Å", "top, eV": 1.08}, {"from": "B", "to": "B", "in which": "the guest moves 0.88 Å", "top, eV": 0.85}]}, "notes_on_the_results": {"doubts": ["In r²SCAN the guest and a vacancy on the N sites still attract by 0.25 eV when 4.72 Å apart. If that comes from the cell's size, that site's solution, binding and activation energies are off by up to as much.", "A host atom's hop limits the path, and atoms can take wrong sites well under its top. Cycles with two host atoms on wrong sites weren't tried, so the barrier is an upper bound.", "The host's atoms are arranged otherwise in the lowest pair than round the lone vacancy. The other methods take r²SCAN's choice for each, which may itself make their binding energies differ."]}, "run_times": ["r²SCAN relaxation of the perfect supercell, in our DFT code (128 atoms): 50 s on 16 vCPUs (AMD EPYC).", "r²SCAN single points at the full cutoff, on the fine mesh with a search for lower electronic states, and on the coarse mesh, in our DFT code, 2 runs (127 to 128 atoms): 336 to 379 s each on 32 vCPUs (AMD EPYC).", "single points in PBEsol, RPBE, optB86b-vdW, in our DFT code, 2 runs (127 to 128 atoms): 97 to 106 s each on 8 vCPUs (AMD EPYC).", "relaxations of a reference crystal or molecule in each functional, in our DFT code, 8 runs (1 to 2 atoms): 7 to 26 s each on 8 vCPUs (AMD EPYC).", "a search for forms and paths with the learned potential PET-OMat-S 1.0, which only proposes structures (127 atoms): 535 s on 8 vCPUs (Intel Xeon).", "a stretch of the search for the lowest path, which is many r²SCAN relaxations and elastic bands, in our DFT code (127 atoms): 1,268 s on one H100.", "r²SCAN single points at the full cutoff, on the fine mesh with a search for lower electronic states, and on the coarse mesh, in our DFT code, 5 runs (127 to 128 atoms): 29 to 67 s each on one H100.", "single points in PBEsol, RPBE, optB86b-vdW, in our DFT code, 2 runs (127 to 128 atoms): 11 to 83 s each on one H100.", "a search for single sites' forms with the learned potential PET-OMat-S 1.0, which only proposes structures, 2 runs (127 to 128 atoms): 59 to 530 s each on 4 vCPUs (AMD EPYC, Intel Xeon).", "r²SCAN relaxations of one site, in our DFT code, 2 runs (127 to 128 atoms): 49 to 210 s each on 8 vCPUs (AMD EPYC, AMD EPYC 9755)."]}